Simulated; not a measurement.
{"formula": "Sc2Fe5C4", "space_group": "Fmmm", "property": "Bader charges", "method": {"name": "r²SCAN, with Bader's analysis of the density", "program": "our DFT code", "known_error": "In our tests on over 100 crystals, our DFT code's and VASP's mean charges of an element differed by 0.01 e in the median, and by about 0.3 e at most, in perchlorates, where our DFT code's match a calculation with all the electrons."}, "notes": ["Sites are numbered by element in the order of the structure's list, and are given only where an element's atoms differ by 0.05 e or more.", "A Bader charge is not an oxidation state: in a salt it's usually smaller, and in an alloy it also counts how the atoms share the space.", "Our own script averages the atoms' charges, and gives any maximum of the density on a bond between two like atoms of a non-metal or metalloid to those atoms.", "Electrons between the atoms, as in an electride, count as an atom's unless the density has a maximum there.", "The remaining notes are on the crystal's structure and ground state.", "r²SCAN puts the magnetic metals Cr, Fe and Co too low in energy beside many of their compounds, so one that has been made can seem unstable, most of all where that element is among its competing phases.", "r²SCAN can give a metal moments that are too large, or that the real one lacks, and can choose the wrong order."], "caution": "The crystal's structure or ground state is in some doubt; see the notes after the results.", "structure": {"cell": {"a": 4.783, "b": 9.418, "c": 9.988}, "sites": [["Sc", "8i", 0, 0, 0.3456], ["Fe", "4a", 0, 0, 0], ["Fe", "8e", 0.25, 0.25, 0], ["Fe", "8f", 0.25, 0.25, 0.25], ["C", "16m", 0, 0.1492, 0.1391]], "relaxed_in": "r²SCAN", "starting_structure": "a calculated one from the Open Quantum Materials Database"}, "values": {"mean_charges_e": {"Sc": 1.54, "Fe": 0.43, "C": -1.31}, "charges_of_unlike_sites_e": {"Fe1": 0.29, "Fe2": 0.45, "Fe3": 0.48}, "mean_basin_volumes_Å3": {"Sc": 10.5, "Fe": 10.2, "C": 10.1}}, "ground_state": {"method": "r²SCAN", "program": "our DFT code", "energy_above_hull_meV_per_atom": 192, "magnetic_order": "ferrimagnetic", "kind_of_order_is_decided_in_this_method": false}, "notes_on_the_results": {"notes": ["The remaining notes are on the crystal's structure and ground state.", "The magnetic order is undecided, since the lowest states are too close to rank with confidence."]}, "run_times": {"this_property": ["Our DFT code, r²SCAN single point with Bader charges (11 atoms, 864 k-points, spin-polarised): 52 s on 16 vCPUs (AMD EPYC)."]}}